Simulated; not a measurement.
{"formula": "Ag2MnGeS4", "space_group": "I-4", "property": "infrared spectrum", "method": {"name": "r²SCAN, from the harmonic vibrations at Γ and the Born charges, with those charges from Berry phases, and with the electronic permittivity in HSE06", "program": "dft", "known_error": "In our tests of r²SCAN on 200 measured infrared and Raman lines of 41 crystals, half of the frequencies were within 1.6% and nine in ten within 7%, soft ones worst, but no intensity was compared with a measurement; none of those tests was on a magnet."}, "notes": ["In our tests HSE06's electronic permittivity was 5% below the measured one in MnO, and 7 to 25% below PBEsol+U's in four oxides.", "By symmetry, the optical modes are 3A, seen in Raman spectra alone; and 6B + 6E, seen in both Raman and infrared spectra.", "Only a few kinds of bond are examined in naming a mode's motion, so it may also stretch others.", "The lines are at their harmonic, transverse frequencies. Stability away from Γ wasn't calculated. Intensities are areas, averaged over directions and for a mole of the formula as it's written. A relative one has the largest as 100, and is null where symmetry forbids the line. Brackets give the direction of the field that is absorbed. Only the main shares of the kinetic energy are given.", "The remaining notes are on the crystal's structure and ground state.", "r²SCAN can choose the wrong magnetic order, or give one to a crystal that really has none."], "caution": "Some of these results are doubtful; see the notes after them.", "structure": {"cell": {"a": 5.735, "c": 10.742}, "sites": [["Ag", "2a", 0, 0, 0], ["Ag", "2c", 0, 0.5, 0.25], ["Mn", "2b", 0, 0, 0.5], ["Ge", "2d", 0, 0.5, 0.75], ["S", "8g", 0.2147, 0.2654, 0.6301]], "relaxed_in": "r²SCAN", "starting_structure": "a calculated one, made by putting other elements into a structure from the Materials Project or the Crystallography Open Database and relaxing it with the learned potential PET-OMat"}, "values": {"infrared_active_lines": 12, "strongest_line_cm-1": 367, "its_intensity_km_per_mol": 617, "total_intensity_km_per_mol": 1992, "highest_polar_longitudinal_frequency_cm-1": 401, "lines": [{"frequency_cm-1": 29, "symmetry": "E (⊥ c)", "relative_intensity": 0, "raman_active": true, "kinetic_energy": "Ag 79%"}, {"frequency_cm-1": 54, "symmetry": "B (∥ c)", "relative_intensity": 0, "raman_active": true, "kinetic_energy": "Ag 88%"}, {"frequency_cm-1": 64, "symmetry": "B (∥ c)", "relative_intensity": 0, "raman_active": true, "kinetic_energy": "Ag 50%, Mn 26%"}, {"frequency_cm-1": 91, "symmetry": "E (⊥ c)", "relative_intensity": 2, "raman_active": true, "kinetic_energy": "Ag 42%, Mn 26%, Ge 16%"}, {"frequency_cm-1": 148, "symmetry": "E (⊥ c)", "relative_intensity": 9, "raman_active": true, "kinetic_energy": "Mn 28%, Ge 26%, S 26%"}, {"frequency_cm-1": 180, "symmetry": "B (∥ c)", "relative_intensity": 7, "raman_active": true, "kinetic_energy": "Mn 43%, S 25%, Ge 22%"}, {"frequency_cm-1": 213, "symmetry": "B (∥ c)", "relative_intensity": 27, "raman_active": true, "kinetic_energy": "S 79%, Ge 15%"}, {"frequency_cm-1": 217, "symmetry": "E (⊥ c)", "relative_intensity": 16, "raman_active": true, "kinetic_energy": "S 82%"}, {"frequency_cm-1": 238, "symmetry": "A", "relative_intensity": null, "raman_active": true, "kinetic_energy": "S 100%"}, {"frequency_cm-1": 257, "symmetry": "A", "relative_intensity": null, "raman_active": true, "kinetic_energy": "S 100%"}, {"frequency_cm-1": 285, "symmetry": "E (⊥ c)", "relative_intensity": 84, "raman_active": true, "kinetic_energy": "S 64%, Mn 27%"}, {"frequency_cm-1": 305, "symmetry": "B (∥ c)", "relative_intensity": 8, "raman_active": true, "kinetic_energy": "S 78%, Mn 19%"}, {"frequency_cm-1": 350, "symmetry": "A", "relative_intensity": null, "raman_active": true, "kinetic_energy": "S 100%", "motion": "stretches Ge–S"}, {"frequency_cm-1": 367, "symmetry": "E (⊥ c)", "relative_intensity": 100, "raman_active": true, "kinetic_energy": "S 72%, Ge 27%", "motion": "stretches Ge–S"}, {"frequency_cm-1": 368, "symmetry": "B (∥ c)", "relative_intensity": 70, "raman_active": true, "kinetic_energy": "S 72%, Ge 28%", "motion": "stretches Ge–S"}]}, "ground_state": {"method": "r²SCAN", "program": "dft", "energy_above_hull_meV_per_atom": 0, "magnetic_order": "antiferromagnetic"}, "notes_on_the_results": {"notes": ["The second strongest line, at 285 cm⁻¹, is 84% as strong as the strongest, so a small error could make them change places.", "The Born charges, as means over directions and each element's atoms, are 1.04 for Ag, 2.02 for Mn, 3.07 for Ge and −1.79 for S. A line's dipole needn't follow from the mean Born charges, since their principal values run from −2.69 to −1.15 for S.", "The remaining notes are on the crystal's structure and ground state.", "Without a U, the gap in r²SCAN of a compound with moments on an open d shell can be several times too narrow."]}, "run_times": {"this_property": ["r²SCAN finite-difference Γ-point phonons with their ground state (16 atoms, 75 k-points, spin-polarised): 6.4 min on 16 vCPUs (AMD EPYC).", "r²SCAN single point with Berry-phase polarisation (16 atoms, 75 k-points, spin-polarised): 29 s on 4 vCPUs (AMD EPYC).", "r²SCAN single point with Berry-phase polarisation, 14 runs (16 atoms, 75 k-points, spin-polarised): 17 to 32 s each on 16 vCPUs (AMD EPYC), summing to 5.3 min.", "HSE06 single point (16 atoms, 18 k-points, spin-polarised): 37 s on 16 vCPUs (AMD EPYC).", "HSE06 DFPT permittivity and Born charges with their ground state (16 atoms, 18 k-points, further k-points of its own for the field's response, spin-polarised): 9.5 min on 32 vCPUs (AMD EPYC).", "Together these used 8.4 vCPU-hours."]}}